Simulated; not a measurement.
{"formula": "AgInGeTe4", "space_group": "I-4", "property": "spin–orbit splittings at the band edges", "method": {"name": "r²SCAN with spin–orbit coupling", "program": "dft", "known_error": "In our tests on 11 semiconductors with no atom heavier than tellurium, r²SCAN's split-off energies were typically 5% under the measured ones (in Carrier and Wei, arXiv:cond-mat/0403409), while its gaps are usually too narrow, and its spin splittings have had only one test against measurement (Sakano et al., arXiv:1205.3005)."}, "notes": ["The bands, and so the gap, were made self-consistent with spin–orbit coupling, with no atom moved.", "Coordinates of k are in the reciprocal axes of the conventional cell.", "The remaining notes are on the crystal's structure and ground state.", "r²SCAN+rVV10 puts Cu's and Ag's filled d levels too high, so such a compound's gap is typically 0.6 to 1.1 eV too narrow, and can close.", "With spin–orbit coupling a gap in r²SCAN+rVV10 is usually too narrow, so it needn't be nearer the real one than the gap without."], "values": {"r²SCAN_gap_without_the_coupling_eV": 0.95, "r²SCAN_gap_with_the_coupling_eV": 0.72, "valence_top_at": "Γ", "conduction_bottom_at": "zone-boundary point k = (0, 0, 1)", "valence_split_off_energy_eV": 0.72, "valence_spin_splitting_meV": 0, "valence_spin_splitting_coefficient_α_eV_Å": 0.3, "conduction_spin_splitting_meV": 0, "conduction_spin_splitting_coefficient_α_eV_Å": "under 0.05"}, "structure": {"cell": {"a": 6.145, "c": 11.901}, "sites": [["Ag", "2a", 0, 0, 0], ["In", "2c", 0, 0.5, 0.25], ["Ge", "2b", 0, 0, 0.5], ["Te", "8g", 0.2054, 0.2677, 0.6329]], "relaxed_in": "r²SCAN+rVV10", "starting_structure": "a guess, made by putting other elements into another crystal's structure, and relaxing or resizing it with learned potentials"}, "ground_state": {"method": "r²SCAN+rVV10", "program": "dft", "energy_above_hull_meV_per_atom": 0, "magnetic_order": "none"}, "notes_on_the_results": {"notes": ["Without the coupling, the valence edge at Γ has three levels within 74 meV. With it, the second pair of levels there lies 67 meV lower than the first, and the third 759 meV lower. That fits one threefold level which the crystal field has split, with a split-off energy of 723 meV, though the levels' orbitals weren't examined.", "Without the coupling, the conduction edge isn't a threefold level that lies clear of the other bands, so it gets no split-off energy.", "Spins at the valence edge: the band's two branches lie within 1 meV of each other. Near Γ they part by 2αk, with a linear coefficient α of 0.30 eV Å across [0 0 1] and next to nothing along it. The two branches carry next to no spin.", "Spins at the conduction edge: the band's two branches lie within 1 meV of each other. Near the zone-boundary point k = (0, 0, 1) they have no splitting that is linear in k, or one with a coefficient under 0.05 eV Å. The fit gives about 0.012, which is too small to be resolved here."]}, "run_times": {"this_property": ["r²SCAN single point, 2 runs (7 atoms): 10 s (4×4×4 k-mesh) and 28 s (200 k-points) on 4 vCPUs (AMD EPYC).", "r²SCAN single point with band energies, 2 runs (7 atoms, 5×5×5 k-mesh): 14 s (bands at 6 k-points) and 27 s (bands at 87 k-points) on 4 vCPUs (AMD EPYC).", "r²SCAN+SOC single point with band energies (7 atoms, 75 k-points, with a search for the band edges over many further k-points): 27 s on 16 vCPUs (AMD EPYC).", "Together these used 12 vCPU-minutes."]}}